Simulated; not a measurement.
{"formula": "LiMgBrCl2", "space_group": "P2_1/m", "property": "orbital make-up of the electronic states", "method": {"name": "r²SCAN+rVV10, with Löwdin's projections of the states", "program": "our DFT code", "known_error": "In our tests on 61 crystals, our DFT code and VASP agreed within 0.05 eV on a centre and 1 point on a share nine times in ten, but another choice of orbitals often changes a share by 10 to 60% of itself, and typically moves a centre by 0.1 eV, or by 0.3 for an early metal's d and 0.7 for a metal's p."}, "notes": ["Our DFT code projects the states on free atoms' orbitals, made orthogonal by Löwdin's method, and our own script averages over energy, so counts and shares are approximate.", "A shell's centre is the mean energy of the middle 80% of its filled states, over all its element's atoms, and its marks are the means around their 10% and 90% points. Its count includes its share of the bonds, so a formally empty shell has one too.", "Energies are from the valence-band top, and states are counted down to −17 eV. A shell may have gaps between its marks, so its centre is a mean and needn't be a level. Weight in a distant band can pull a mark far out, and the centre too.", "The shares of the highest filled and the lowest empty state are means over any states that are degenerate with them. Those within 0.3 eV can differ, since a flatter band nearby can outweigh that state.", "These states are calculated without spin–orbit coupling, which would split Br 4p.", "The remaining notes are on the crystal's structure and ground state.", "The gap of a halide in r²SCAN+rVV10 is typically 25 to 35% too narrow, by our tests."], "caution": "Some of these results are doubtful; see the notes after them.", "structure": {"cell": {"a": 6.405, "b": 3.763, "c": 9.332, "beta": 104.3}, "sites": [["Li", "2e", 0.1912, 0.25, 0.4585], ["Mg", "2e", 0.3589, 0.25, 0.8373], ["Br", "2e", 0.5202, 0.25, 0.3316], ["Cl", "2e", 0.0014, 0.25, 0.6655], ["Cl", "2e", 0.7289, 0.25, 0.0104]], "relaxed_in": "r²SCAN+rVV10", "starting_structure": "a calculated one from the Alexandria database"}, "values": {"filled_shells": {"Br 4p": {"electrons_per_atom": 5.7, "centre_eV": -1.11, "lower_mark_eV": -2.9, "upper_mark_eV": -0.2}, "Cl 3p": {"electrons_per_atom": 5.7, "centre_eV": -1.79, "lower_mark_eV": -3.2, "upper_mark_eV": -0.7}}, "shares_within_0.3_eV_of_the_valence_band_top_percent": {"Br 4p": 71, "Cl 3p": 28, "the rest": 1}, "shares_within_0.3_eV_of_the_conduction_band_bottom_percent": {"Cl 3p": 5, "Br 4p": 2, "the rest": 93}, "shares_of_the_highest_filled_state_percent": {"Br 4p": 65, "Cl 3p": 35, "the rest": 1}, "shares_of_the_lowest_empty_state_percent": {"Cl 3p": 3, "Br 4p": 1, "the rest": 96}}, "ground_state": {"method": "r²SCAN+rVV10", "program": "our DFT code", "energy_above_hull_meV_per_atom": 20, "magnetic_order": "none"}, "notes_on_the_results": {"notes": ["The rest of the states lies in shells that aren't named, such as most elements' outer s, or in no orbital, as between the atoms. At the conduction-band bottom it is so large that the named shells are a poor description. Most metals' empty p shells aren't projected on, so their neighbours' counts and shares take in part of that weight.", "The remaining notes are on the crystal's structure and ground state.", "The crystal's relaxation moved far from the starting structure."]}, "run_times": {"this_property": ["Our DFT code, r²SCAN+rVV10 single point with density of states (10 atoms, 84 k-points, 810-point k-mesh for the density of states): 18 s on 16 vCPUs (Intel Xeon)."]}}